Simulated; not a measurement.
{"formula": "ZrO2", "space_group": "Fm-3m", "property": "the optical frequencies, with the atoms that move in each", "method": {"name": "lattice dynamics at Γ, starting from the crystal as relaxed in vdW-DF2", "program": "VASP 6.6.1", "run_in": "vdW-DF2", "as_run": ["VASP calculated the vibrations at Γ from displacements in vdW-DF2, for the relaxed crystal."], "in_general": "The harmonic frequencies at the zone centre of the primitive cell are calculated in the ground state's own method and magnetic order, for a metal or an insulator. They leave out the longitudinal shift, anharmonicity and the rest of the zone, so they can't show that a crystal is stable. Against 15 or more crystals' measurements, r²SCAN's and HSE06's highest frequency was typically 2 or 3% off, more if soft. Our DFT code gives the force constants, or VASP the forces on displaced atoms, from which our own scripts take them. The scripts impose the crystal's symmetry and the acoustic sum rule, and find the modes.", "caveats": ["Pure ZrO₂ is cubic only when very hot. Cubic crystals measured at room temperature usually hold Y or Ca, with O vacancies. This is the pure oxide."]}, "notes": ["VASP calculated the vibrations at Γ from displacements in vdW-DF2, for the relaxed crystal."], "structure": {"cell": {"a": 5.201}, "sites": [["Zr", "4a", 0, 0, 0], ["O", "8c", 0.25, 0.25, 0.25]], "relaxed_in": "vdW-DF2", "starting_structure": "a measured one from the Crystallography Open Database"}, "values": {"lowest_optical_vibration_at_Γ_in_cm⁻¹": 206, "highest_vibration_at_Γ_without_the_longitudinal_shift_in_cm⁻¹": 536}, "notes_on_the_results": {"notes": ["Optical vibrations at Γ in cm⁻¹, each with the element that has the largest share of its kinetic energy: 206 (×3, 74% O), 536 (×3, 100% O). In a polar crystal these are the transverse frequencies.", "Each element's frequency in cm⁻¹, if one of its atoms moved in every primitive cell, all in step, with the other atoms held, as a root mean square over sites and directions: Zr 105 and O 399. That leaves out the forces between an atom and its own copies, the nearest 3.7 Å away, so an atom that moved alone could be far faster. The root mean square of all the frequencies at Γ, with the three acoustic ones as zero, is 331 cm⁻¹."]}, "run_times": {"this_calculation": ["VASP, vdW-DF2 forces in one displaced cell for Γ phonons, 4 runs (3 atoms, 6×6×6 k-mesh): 21 to 32 s each on 16 vCPUs, summing to 1.7 min."]}}